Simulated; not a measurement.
{"formula": "Dy2Sn2O7", "space_group": "Fd-3m", "property": "relaxed structure and formation energy", "method": {"name": "r²SCAN", "program": "our DFT code", "known_error": "On compounds of trivalent lanthanides with 4f in the core in our tests, it missed measured volumes by 1.5% and five formation enthalpies by 0.1 eV per atom on average. Its competing phases and elements may have used any of our builds. Put on one zero, their energies agreed within 0.13 meV per atom in nine of ten, but about one magnetic run in fifty ended in another state."}, "notes": ["A learned potential took the relaxation's first steps, and DFT finished it. No distortion of lower symmetry was looked for, except any that an order of spins or orbitals brings, so the crystal may be unstable against one.", "The values with spin–orbit coupling rest on a further run, with no atom moved. All the others leave it out. In our tests on six compounds, our DFT code and VASP differed by 0.01 eV per atom on average in the coupling's effect on the formation energy.", "The hull is built from a list of measured and predicted phases of these elements, in the same method. Most of those were relaxed by a learned potential and then loosely by DFT, which in a few left the potential's cell as it was.", "A label such as O1 counts that element's sites, in the structure's order.", "Our list of phases has no other structure of this formula, so none was compared.", "Dy is calculated as trivalent, with its 4f electrons held in the core, so their moment and levels are left out. Its PAW file is pslibrary's, regenerated with an added f projector that was set by agreement with VASP.", "Holding 4f in the core leaves false steps in formation energy from one lanthanide to the next. In our tests against measurement, and relative to La₂O₃, the sesquioxides in plain r²SCAN are bound too weakly by 0.4 eV for each Pr, 0.25 for Nd and 0.1 for Sm, and too strongly by up to 0.1 for Tb to Er and 0.2 for Tm. Gd's and Lu's, with 4f in the valence, are 0.15 and 0.2 too weak on that scale. The steps are smaller in alloys. The energy above the hull mostly cancels these steps. A frozen 4f shell overstates the lanthanides' contraction. In our r²SCAN tests against measured cells, insulators' volumes were typically 2% too large with Pr or Nd and 1 to 2% too small with Dy to Tm, against 0.5% too large with Y, La or Lu.", "The gap in r²SCAN is usually too narrow, but the 4f levels that are left out, above all Pr's and Tb's, can really lie inside a wide gap, and make the real one narrower still.", "Its values with spin–orbit coupling are our DFT code's without it, plus the changes that VASP finds in r²SCAN, since our DFT code can't add it with our PAW files that hold 4f electrons in the core."], "structure": {"origin_choice": 2, "cell": {"a": 10.385}, "sites": [["Dy", "16c", 0, 0, 0], ["Sn", "16d", 0.5, 0.5, 0.5], ["O", "8a", 0.125, 0.125, 0.125], ["O", "48f", 0.4119, 0.125, 0.125]], "relaxed_in": "r²SCAN", "before_relaxation": {"source": "a calculated one from the Materials Project", "space_group": "Fd-3m", "origin_choice": 2, "cell": {"a": 10.394}, "sites": [["Dy", "16c", 0, 0, 0], ["Sn", "16d", 0.5, 0.5, 0.5], ["O", "8a", 0.125, 0.125, 0.125], ["O", "48f", 0.4118, 0.125, 0.125]]}}, "values": {"formation_energy_eV_per_atom": -2.868, "energy_above_hull_meV_per_atom": 0, "band_gap_eV": 3.6, "gap_is_direct": true, "least_direct_gap_eV": 3.6, "density_g_per_cm3": 8.0, "volume_Å3_per_atom": 12.73, "magnetic_order_without_4f_moments": "none", "formation_energy_with_spin_orbit_eV_per_atom": -2.858, "band_gap_with_spin_orbit_eV": 3.59, "least_direct_gap_with_spin_orbit_eV": 3.59, "dimensions_of_bonding": 3, "is_polar": false, "nearest_neighbours_Å": {"Sn–O": 2.05, "Dy–O": 2.25}, "neighbours": {"Dy": "8 O (2 at 2.25 and 6 at 2.49 Å) [distorted DyO₈ cube]", "Sn": "6 O at 2.05 Å [SnO₆ octahedron, angles 81 to 99°]", "O1": "4 Dy at 2.25 Å", "O2": "2 Sn at 2.05 Å (127° apart) and 2 Dy at 2.49 Å"}, "shortest_distances_of_other_pairs_Å": {"Dy–Dy": 3.67, "Dy–Sn": 3.67, "Sn–Sn": 3.67}, "lowest_mixture_of_other_formulas": [{"formula": "SnO2", "space_group": "P4_2/mnm", "share_of_atoms": 0.545, "formation_energy_eV_per_atom": -1.869, "structure_is_from": "the Materials Project"}, {"formula": "Dy2O3", "space_group": "Ia-3", "share_of_atoms": 0.455, "formation_energy_eV_per_atom": -3.911, "structure_is_from": "the Materials Project"}], "energy_above_that_mixture_meV_per_atom": -71}, "measured": ["The measured enthalpy of formation is −2.894 eV per atom, by drop calorimetry, taken here to be of the form with space group Fd-3m (assessed by Khoroshilov et al., 2022).", "A measured enthalpy of formation is usually for about 298 K, and from the elements in their standard states. It includes zero-point motion and the heat that the compound and its elements take up from 0 K, which a calculated formation energy leaves out.", "Measured: formation enthalpy -3072 kJ/mol (drop solution calorimetry with the oxides' enthalpies)."], "notes_on_the_results": {"notes": ["Through its 8 O, Dy shares edges with 6 Dy and 6 Sn. Through its 6 O, Sn shares edges with 6 Dy, and corners with 6 Sn (Sn–O–Sn 127°).", "The formation energy is relative to hcp Dy (taken without spin, though weak 5d moments would lower that metal by about 20 meV per atom in r²SCAN with 4f frozen), grey Sn and O₂ molecules.", "The relaxed crystal is itself among the listed phases, one from the Materials Project, and the Materials Project or the COD lists a sample in its space group.", "No moments survive from a start with parallel spins.", "The band gap is direct, at Γ.", "In VASP's r²SCAN, the gap with spin–orbit coupling is 3.59 eV, against 3.61 eV without it."]}, "run_times": {"relaxation_and_ground_state": ["The learned potential PET-OMat, first guess at the structure, which DFT may not use (22 atoms): 10 s on 4 vCPUs (AMD EPYC).", "Our DFT code, r²SCAN single point, 2 runs (22 atoms): 7 s (5×5×5 k-mesh) and 9 s (3×3×3 k-mesh, spin-polarised) on 4 vCPUs.", "Our DFT code, r²SCAN relaxation (22 atoms, 3×3×3 k-mesh, 4 steps): 11 s on 4 vCPUs (Intel Xeon).", "Our DFT code, r²SCAN single point with band energies, 2 runs (22 atoms, 3×3×3 k-mesh): 5 s (bands at 2 k-points) and 17 s (bands at 20 k-points) on 4 vCPUs."]}}